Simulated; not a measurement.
{"formula": "Nb14MoRh", "space_group": "P4/mmm", "property": "Bader charges", "method": {"name": "r²SCAN, with Bader's analysis of the density", "program": "our DFT code", "known_error": "In our tests on over 100 crystals, our DFT code's and VASP's mean charges of an element differed by 0.01 e in the median, and by about 0.3 e at most, in perchlorates, where our DFT code's match a calculation with all the electrons."}, "notes": ["Sites are numbered by element in the order of the structure's list, and are given only where an element's atoms differ by 0.05 e or more.", "A Bader charge is not an oxidation state: in a salt it's usually smaller, and in an alloy it also counts how the atoms share the space.", "Our own script averages the atoms' charges, and gives any maximum of the density on a bond between two like atoms of a non-metal or metalloid to those atoms.", "Electrons between the atoms, as in an electride, count as an atom's unless the density has a maximum there."], "values": {"mean_charges_e": {"Nb": 0.16, "Mo": -0.69, "Rh": -1.5}, "charges_of_unlike_sites_e": {"Nb1": -0.01, "Nb2": 0.03, "Nb3": 0.09, "Nb4": 0.05, "Nb5": 0.24}, "mean_basin_volumes_Å3": {"Nb": 17.1, "Mo": 19.2, "Rh": 20.9}}, "structure": {"cell": {"a": 6.529, "c": 6.565}, "sites": [["Nb", "1a", 0, 0, 0], ["Nb", "1c", 0.5, 0.5, 0], ["Nb", "2e", 0, 0.5, 0.5], ["Nb", "2f", 0, 0.5, 0], ["Nb", "8r", 0.2491, 0.2491, 0.254], ["Mo", "1b", 0, 0, 0.5], ["Rh", "1d", 0.5, 0.5, 0.5]], "relaxed_in": "r²SCAN", "starting_structure": "a calculated one from the Alexandria database"}, "ground_state": {"method": "r²SCAN", "program": "our DFT code", "energy_above_hull_meV_per_atom": 3, "magnetic_order": "none"}, "run_times": {"this_property": ["Our DFT code, r²SCAN single point with Bader charges (16 atoms, 700 k-points): 28 s on 16 vCPUs (AMD EPYC)."]}}